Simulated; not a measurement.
{"formula": "Ti2S3", "space_group": "P2_1/m", "property": "Bader charges", "method": {"name": "r²SCAN, with Bader's analysis of the density", "program": "our DFT code", "known_error": "In our tests on over 100 crystals, our DFT code's and VASP's mean charges of an element differed by 0.01 e in the median, and by about 0.3 e at most, in perchlorates, where our DFT code's match a calculation with all the electrons."}, "notes": ["Sites are numbered by element in the order of the structure's list, and are given only where an element's atoms differ by 0.05 e or more.", "A Bader charge is not an oxidation state: in a salt it's usually smaller, and in an alloy it also counts how the atoms share the space.", "Our own script averages the atoms' charges, and gives any maximum of the density on a bond between two like atoms of a non-metal or metalloid to those atoms.", "Electrons between the atoms, as in an electride, count as an atom's unless the density has a maximum there.", "The remaining notes are on the crystal's structure and ground state.", "The crystal lies 23 meV per atom above another structure of this formula, one built by analogy with a form of Hf₂Se₃, in space group Cc."], "structure": {"cell": {"a": 6.134, "b": 3.445, "c": 8.722, "beta": 103.82}, "sites": [["Ti", "2e", 0.1355, 0.25, 0.1535], ["Ti", "2e", 0.2756, 0.25, 0.5016], ["S", "2e", 0.5199, 0.25, 0.3248], ["S", "2e", 0.7551, 0.25, 0.0019], ["S", "2e", 0.9683, 0.25, 0.6606]], "relaxed_in": "r²SCAN", "starting_structure": "a calculated one from the Alexandria database"}, "values": {"mean_charges_e": {"Ti": 1.68, "S": -1.12}, "charges_of_unlike_sites_e": {"Ti1": 1.72, "Ti2": 1.65, "S1": -1.15, "S2": -0.99, "S3": -1.23}, "mean_basin_volumes_Å3": {"Ti": 9.3, "S": 23.6}}, "ground_state": {"method": "r²SCAN", "program": "our DFT code", "energy_above_hull_meV_per_atom": 23, "magnetic_order": "none"}, "run_times": {"this_property": ["Our DFT code, r²SCAN single point with Bader charges (10 atoms, 490 k-points): 10 s on 16 vCPUs (AMD EPYC)."]}}